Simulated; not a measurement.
{"formula": "CaPdIn", "space_group": "P-62m", "property": "plasma frequency and Fermi velocity", "method": {"name": "r²SCAN", "program": "The DFT code and BoltzTraP2 26.3.1", "known_error": "In our tests on 28 metals, its plasma frequencies missed the measured ones by 13% in the median and were mostly too high, most of all in the magnets Fe and FeSn, at 1.7 and 2.6 times the measured."}, "notes": ["BoltzTraP2 interpolated the bands from 10125 irreducible k-points. The sums over the Fermi surface are at 300 K, without spin–orbit coupling. The plasma frequency is Drude's, unscreened. All electrons are taken to have one mean free path λ, which isn't calculated. Correlations that make electrons heavier are left out."], "caution": "The crystal's structure or ground state is in some doubt; see the notes after the results.", "values": {"plasma_frequency_eV": 4.63, "rms_fermi_velocity_1e5_m_per_s": 5.62, "resistivity_times_mean_free_path_1e-16_ohm_m2": 15.0, "lowest_plasma_frequency_eV": 4.48, "highest_plasma_frequency_eV": 4.7, "resistivity_times_mean_free_path_along_best_axis_1e-16_ohm_m2": 14.8, "resistivity_times_mean_free_path_along_worst_axis_1e-16_ohm_m2": 15.6}, "structure": {"cell": {"a": 7.533, "c": 4.124}, "sites": [["Ca", "3f", 0.4085, 0, 0], ["Pd", "1a", 0, 0, 0], ["Pd", "2d", "1/3", "2/3", 0.5], ["In", "3g", 0.7462, 0, 0.5]], "relaxed_in": "r²SCAN", "starting_structure": "a calculated one from the Alexandria database"}, "ground_state": {"method": "r²SCAN", "program": "dft", "energy_above_hull_meV_per_atom": 23, "magnetic_order": "none"}, "notes_on_the_results": {"notes": ["The plasma frequency is 4.70 eV in the ab plane and 4.48 along c, with a root mean square of 4.63. On their own k-mesh, these sums have 0.58 states per eV and atom at the Fermi level.", "The resistivity times λ is 14.8 × 10⁻¹⁶ Ω m² in the ab plane and 15.6 along c, with a harmonic mean of 15.0.", "The remaining notes are on the crystal's structure and ground state.", "The crystal lies 23 meV per atom above another structure of this formula, one from the Materials Project in space group Pnma."]}, "run_times": {"this_property": ["r²SCAN single point with band energies (9 atoms, 270 k-points, bands at 42 k-points): 25 s on 4 vCPUs (AMD EPYC).", "r²SCAN single point with band energies, 20 runs (9 atoms, 270 k-points): from 12 s (bands at 108 k-points) to 78 s (bands at 1,447 k-points) on 16 vCPUs (AMD EPYC), summing to 14 min.", "BoltzTraP2, band interpolation and Boltzmann transport, 5 runs (9 atoms, 6 bands): from 9 s (42 irreducible k-points) to 30 s (1,403 irreducible k-points) on 4 vCPUs (AMD EPYC), summing to 82 s.", "BoltzTraP2, band interpolation and Boltzmann transport, 2 runs (9 atoms, 6 bands): 1.8 min (3,648 irreducible k-points) and 14 min (10,125 irreducible k-points) on 32 vCPUs (AMD EPYC).", "Together these used 12 vCPU-hours."]}}